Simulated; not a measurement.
{"formula": "CaMn2SnO6", "space_group": "R3", "property": "a calculation that gave no result", "of": {"calculation": "a switching path"}, "method": {"name": "a switching path, for the crystal as relaxed in r²SCAN+U (U = 1.7 eV on Mn)", "program": "The DFT code for the ground state"}, "notes": ["The remaining notes are on the crystal's structure and ground state.", "In our tests on oxides, the gap in r²SCAN with a U missed measured ones by 0.5 eV on average, and was about as often too wide as too narrow.", "r²SCAN+U can choose the wrong magnetic order, or give one to a crystal that really has none."], "structure": {"cell": {"a": 5.279, "c": 14.462}, "sites": [["Ca", "3a", 0, 0, 0], ["Mn", "3a", 0, 0, 0.213], ["Mn", "3a", 0, 0, 0.7265], ["Sn", "3a", 0, 0, 0.5197], ["O", "9b", 0.0372, 0.365, 0.7952], ["O", "9b", 0.0766, 0.7392, 0.2825]], "relaxed_in": "r²SCAN+U (U = 1.7 eV on Mn)", "starting_structure": "a calculated one from the Alexandria database"}, "ground_state": {"method": "r²SCAN+U", "program": "dft", "energy_above_hull_meV_per_atom": 58, "magnetic_order": "ferromagnetic"}, "notes_on_the_results": {"notes": ["The polarisation would be the change from a reference, a non-polar structure halfway to the reversed crystal, and each one that DFT was given couldn't be relaxed, or changed too far as it relaxed. The search found only far references, which take a large shear, or a shift of over 1.2 Å for some atom or 0.56 Å as a root mean square. A real crystal may well not switch by so long a route. Of three far references that were found, DFT was given only the nearest two."]}, "run_times": {"this_calculation": ["The learned potential PET-OMat, screening of polarisation-switching paths (10 atoms, 3 paths): 20 s on 4 vCPUs (AMD EPYC).", "r²SCAN+U relaxation, 4 runs (10 atoms, spin-polarised): from 14 s (180 k-points, 2 steps) to 60 s (180 k-points, 22 steps) on 16 vCPUs (AMD EPYC), summing to 2.3 min.", "r²SCAN+U single point, 2 runs (10 atoms, spin-polarised): 14 s (360 k-points) and 17 s (330 k-points) on 16 vCPUs (AMD EPYC).", "Together these used 46 vCPU-minutes."]}}